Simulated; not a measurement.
{"formula": "Rh3PtGa", "space_group": "C2/c", "property": "orbital make-up of the electronic states", "method": {"name": "r²SCAN, with Löwdin's projections of the states", "program": "our DFT code", "known_error": "In our tests on 61 crystals, our DFT code and VASP agreed within 0.05 eV on a centre and 1 point on a share nine times in ten, but another choice of orbitals often changes a share by 10 to 60% of itself, and typically moves a centre by 0.1 eV, or by 0.3 for an early metal's d and 0.7 for a metal's p."}, "notes": ["Our DFT code projects the states on free atoms' orbitals, made orthogonal by Löwdin's method, and our own script averages over energy, so counts and shares are approximate.", "A shell's centre is the mean energy of the middle 80% of its filled states, over all its element's atoms, and its marks are the means around their 10% and 90% points. Its count includes its share of the bonds, so a formally empty shell has one too.", "Energies are from the Fermi level, and states are counted down to −12 eV, or −17 for Ga 4s and Ga 4p. A shell may have gaps between its marks, so its centre is a mean and needn't be a level. Weight in a distant band can pull a mark far out, and the centre too.", "Densities of states are of both spins, and are converged to about 5%, except beside narrow peaks and in dips. Those at the Fermi level are averaged over about 0.1 eV, so beside a steep edge they take in its tail.", "The rest of the states lies in shells that aren't named, such as most elements' outer s, or in no orbital, as between the atoms. Most metals' empty p shells aren't projected on, so their neighbours' counts and shares take in part of that weight.", "These states are calculated without spin–orbit coupling, which would split Pt 5d."], "values": {"filled_shells": {"Rh 4d": {"electrons_per_atom": 8.2, "centre_eV": -2.77, "lower_mark_eV": -5.5, "upper_mark_eV": -0.6}, "Pt 5d": {"electrons_per_atom": 8.8, "centre_eV": -3.97, "lower_mark_eV": -5.8, "upper_mark_eV": -1.2}, "Ga 4s": {"electrons_per_atom": 1.1, "centre_eV": -7.51, "lower_mark_eV": -9.2, "upper_mark_eV": -2.2}, "Ga 4p": {"electrons_per_atom": 2.2, "centre_eV": -4.27, "lower_mark_eV": -6.6, "upper_mark_eV": -1.4}}, "states_at_the_fermi_level_per_eV_per_atom": 1.07, "mean_states_per_eV_per_atom_in_ranges_from_the_fermi_level": {"−1.5 to 0 eV": 1.17, "−0.3 to 0 eV": 1.0, "0 to 0.3 eV": 1.12, "0 to 1.5 eV": 0.65}, "shares_at_the_fermi_level_percent": {"Rh 4d": 76, "Pt 5d": 17, "Ga 4p": 3, "Ga 4s": 1, "the rest": 3}, "states_at_the_fermi_level_per_eV_per_atom_of_its_element": {"Rh 4d": 1.35, "Pt 5d": 0.89, "Ga 4s": 0.036, "Ga 4p": 0.16}}, "structure": {"cell": {"a": 4.645, "b": 13.614, "c": 4.68, "beta": 107.92}, "sites": [["Rh", "4e", 0, 0.0512, 0.25], ["Rh", "4e", 0, 0.2485, 0.25], ["Rh", "4e", 0, 0.4476, 0.25], ["Pt", "4e", 0, 0.8505, 0.25], ["Ga", "4e", 0, 0.6482, 0.25]], "relaxed_in": "r²SCAN", "starting_structure": "a calculated one from the Alexandria database"}, "ground_state": {"method": "r²SCAN", "program": "our DFT code", "energy_above_hull_meV_per_atom": 46, "magnetic_order": "none"}, "notes_on_the_results": {"notes": ["Within 1.5 eV of the Fermi level the density of states, per eV and atom and averaged over about 0.1 eV, is highest (1.58) at −1.25 eV. Within 1.5 eV of the Fermi level it is lowest (0.33) at the upper end of that range."]}, "run_times": {"this_property": ["Our DFT code, r²SCAN single point with density of states (10 atoms, 648 k-points, 3,840-point k-mesh for the density of states): 56 s on 16 vCPUs (AMD EPYC)."]}}